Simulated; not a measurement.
{"formula": "YIn2", "space_group": "P6/mmm", "property": "Bader charges", "method": {"name": "r²SCAN, with Bader's analysis of the density", "program": "our DFT code", "known_error": "In our tests on over 100 crystals, our DFT code's and VASP's mean charges of an element differed by 0.01 e in the median, and by about 0.3 e at most, in perchlorates, where our DFT code's match a calculation with all the electrons."}, "notes": ["A Bader charge is not an oxidation state: in a salt it's usually smaller, and in an alloy it also counts how the atoms share the space.", "Our own script averages the atoms' charges, and gives any maximum of the density on a bond between two like atoms of a non-metal or metalloid to those atoms.", "Electrons between the atoms, as in an electride, count as an atom's unless the density has a maximum there."], "caution": "The crystal's structure or ground state is in some doubt; see the notes after the results.", "structure": {"cell": {"a": 4.934, "c": 3.582}, "sites": [["Y", "1a", 0, 0, 0], ["In", "2d", "1/3", "2/3", 0.5]], "relaxed_in": "r²SCAN", "starting_structure": "a calculated one from the Alexandria database"}, "values": {"mean_charges_e": {"Y": 1.4, "In": -0.7}, "mean_basin_volumes_Å3": {"Y": 18.6, "In": 28.4}}, "ground_state": {"method": "r²SCAN", "program": "our DFT code", "energy_above_hull_meV_per_atom": 48, "magnetic_order": "none"}, "notes_on_the_results": {"notes": ["The remaining notes are on the crystal's structure and ground state.", "Another structure of this formula, one built by analogy with a form of LuIn₂, in space group Cmmm, lies 30 meV per atom below the crystal."]}, "run_times": {"this_property": ["Our DFT code, r²SCAN single point with Bader charges (3 atoms, 3,528 k-points): 9 s on 4 vCPUs (Intel Xeon)."]}}